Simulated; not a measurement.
{"formula": "Y2RhSe", "space_group": "Cmcm", "property": "plasma frequency and Fermi velocity", "method": {"name": "r²SCAN", "program": "The DFT code and BoltzTraP2 26.3.1", "known_error": "In our tests on 28 metals, its plasma frequencies missed the measured ones by 13% in the median and were mostly too high, most of all in the magnets Fe and FeSn, at 1.7 and 2.6 times the measured."}, "notes": ["BoltzTraP2 interpolated the bands from 1368 irreducible k-points. The sums over the Fermi surface are at 300 K, without spin–orbit coupling. The plasma frequency is Drude's, unscreened. All electrons are taken to have one mean free path λ, which isn't calculated. Correlations that make electrons heavier are left out."], "structure": {"cell": {"a": 3.927, "b": 22.395, "c": 4.173}, "sites": [["Y", "4c", 0, 0.0613, 0.25], ["Y", "4c", 0, 0.3292, 0.25], ["Rh", "4c", 0, 0.4551, 0.25], ["Se", "4c", 0, 0.1936, 0.25]], "relaxed_in": "r²SCAN", "starting_structure": "a calculated one from the Alexandria database"}, "values": {"plasma_frequency_eV": 3.61, "rms_fermi_velocity_1e5_m_per_s": 4.31, "resistivity_times_mean_free_path_1e-16_ohm_m2": 17.8, "lowest_plasma_frequency_eV": 1.7, "highest_plasma_frequency_eV": 4.35, "resistivity_times_mean_free_path_along_best_axis_1e-16_ohm_m2": 12.7, "resistivity_times_mean_free_path_along_worst_axis_1e-16_ohm_m2": 55.6}, "ground_state": {"method": "r²SCAN", "program": "dft", "energy_above_hull_meV_per_atom": 24, "magnetic_order": "none"}, "notes_on_the_results": {"notes": ["The plasma frequency is 4.35 eV along a, 4.15 along c and 1.70 along b, with a root mean square of 3.61. On their own k-mesh, these sums have 0.62 states per eV and atom at the Fermi level.", "The resistivity times λ is 12.7 × 10⁻¹⁶ Ω m² along a, 13.9 along c and 55.6 along b, with a harmonic mean of 17.8."]}, "run_times": {"this_property": ["r²SCAN single point with band energies (8 atoms, 240 k-points, bands at 96 k-points): 12 s on 4 vCPUs (AMD EPYC).", "r²SCAN single point with band energies, 6 runs (8 atoms, 240 k-points): from 13 s (bands at 238 k-points) to 33 s (bands at 1,368 k-points) on 16 vCPUs (AMD EPYC), summing to 1.9 min.", "BoltzTraP2, band interpolation and Boltzmann transport, 4 runs (8 atoms, 4 bands): from 4 s (96 irreducible k-points) to 13 s (1,368 irreducible k-points) on 4 vCPUs (AMD EPYC), summing to 28 s.", "Together these used 33 vCPU-minutes."]}}